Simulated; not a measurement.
{"formula": "BaNiAtO6", "space_group": "C2", "property": "band gap", "method": {"name": "HSE06, without phonons or spin–orbit coupling, but for the values that name the coupling", "program": "dft", "known_error": "In our tests on 44 magnetic insulators of 3d metals, HSE06 missed the measured gap, mostly an edge of absorption, by 0.7 eV on average, and was usually too wide."}, "notes": ["That is with the moments along c, and is only an estimate, since a magnet's band edges may be other states in the two methods.", "The remaining notes are on the crystal's structure and ground state.", "Nearly all the compounds of At from which the hull is built are copies of like elements' compounds, so a missing competing phase is likelier than usual.", "Spin–orbit coupling, left out unless a result names it, is strong in At. In our r²SCAN tests it raised four astatides' formation energies by 0.2 eV per At atom, lowered KAtF₄'s by as much, and narrowed the astatides' gaps by up to 0.9 eV.", "r²SCAN+U can choose the wrong magnetic order, or give one to a crystal that really has none."], "caution": "The crystal's structure or ground state is in some doubt; see the notes after the results.", "structure": {"cell": {"a": 5.336, "b": 8.905, "c": 5.854, "beta": 91.77}, "sites": [["Ba", "2a", 0, 0, 0], ["Ni", "2b", 0, 0.6757, 0.5], ["At", "2b", 0, 0.3395, 0.5], ["O", "4c", 0.1208, 0.5192, 0.6863], ["O", "4c", 0.1856, 0.8198, 0.6807], ["O", "4c", 0.1871, 0.2045, 0.7093]], "relaxed_in": "r²SCAN+U (U = 2.4 eV on Ni)", "starting_structure": "a guess, made by putting other elements into another crystal's structure, with its cell estimated from like compounds, by learned potentials and a fit to DFT's volumes"}, "values": {"band_gap_eV": 2.21, "gap_type": "direct", "valence_top_at": "Γ", "conduction_bottom_at": "Γ", "least_direct_gap_eV": 2.21, "band_gap_with_spin_orbit_eV": 2.21, "sizes_of_the_largest_moments_within_atomic_spheres_μB": {"Ni": 0.9}}, "ground_state": {"method": "r²SCAN+U", "program": "dft", "energy_above_hull_meV_per_atom": 62, "band_gap_eV": 0.92, "band_gap_with_spin_orbit_eV": 0.92, "magnetic_order": "ferromagnetic", "kind_of_order_is_decided_in_this_method": false}, "notes_on_the_results": {"notes": ["Both edges belong to the majority spin.", "Spin–orbit coupling doesn't change the gap in r²SCAN+U on this structure, and so is taken not to change HSE06's.", "The coupling changes the ground state's gap by at most a third, and on average narrows its direct gaps by under a third of the least one, so the bands are taken not to be inverted by it.", "The remaining notes are on the crystal's structure and ground state.", "The crystal's relaxation began in space group P312 with 9 atoms in the primitive cell, and didn't keep that symmetry.", "The magnetic order is undecided, since the lowest states are too close to rank with confidence.", "The gap depends on the order: in r²SCAN+U and on the same k-points, another state, with opposed spins and no net moment, has a gap that is 0.08 eV wider."]}, "run_times": {"this_property": ["HSE06 single point with band energies (9 atoms, 48 k-points, bands at 3 k-points, spin-polarised): 32 s on 16 vCPUs (Intel Xeon)."]}}